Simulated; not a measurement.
{"film": "amorphous In–Ga–Zn oxide (In:Ga:Zn = 3:2:1)", "defect": "an oxygen vacancy", "method": "Plane-wave PAW DFT in VASP 6.6.1, with the potentials In_d, Ga_d_GW, Zn, O and H, at 450 eV, in a periodic amorphous cell of about 72 metal atoms, made self-consistent at the one k-point (¼, ¼, ¼). Each run begins with a rough one in PBEsol, which in a charged cell gives a BRMIX warning, as it starts from neutral atoms. Every run is a single point at a structure that r²SCAN relaxed in our DFT code, in a cell that a learned potential had quenched. A defect's structure is a minimum from a search about one site. It needn't be the lowest there, nor its charge the stable one. The cell has one defect for about 100 O, and a uniform background cancels any charge. Its O are matched to the perfect film's by the least movement, which also names any vacant site, and a distance from the defect is from the nearest of that site and its H. r²SCAN and LAK are meta-GGAs, and HSE06 is a screened hybrid. A quadrupole coupling, as NMR sees it, is C_Q = eQV_zz/h, where V_zz is the largest principal value in size of the electric field gradient at the nucleus, with the atoms at rest and no spin. η is that tensor's asymmetry, from 0 to 1, and near 1 the sign of C_Q means little. Q is 2.85783 for ²H, −25.58 for ¹⁷O, 772 for ¹¹⁵In, 107 for ⁷¹Ga and 122 for ⁶⁷Zn, in mb (Pyykkö, Mol. Phys. 116, 1328, 2018), the last good to 8%. The cores are frozen, so their polarisation is left out. The atoms described are any H, any hydroxyl's O, the nearest metal to any H on metal and, where electrons are trapped, the nearby metal or pair of metals whose spheres gain most s electrons in r²SCAN. Beside an H, those must also match the metals that hold the electrons in our DFT code. If that leaves no O or no metal, the most changed one is added, which is that within 4 Å whose 1s level the defect moves most, up or down. In, Ga and Zn count as bonded to O within 2.65, 2.35 and 2.5 Å, and to H within 2.45, 2.2 and 2.25, and H to O within 1.3.", "film's_making": "The film is modelled by 8 cubic, periodic and stoichiometric cells of 174 atoms, with no surface and no hydrogen of their own. A learned potential cooled each from a melt, at 10 K/ps from 1,900 to 700 K, at no pressure. r²SCAN relaxed the cells to zero pressure, though a cube keeps a shear stress of about 1 GPa, and aged them: it put a vacancy (neutral, and +2) or a proton at each O, or a hydride beside each metal atom, relaxed, undid that and relaxed again, and kept any form that was over 0.04 eV lower with no O–O or metal–metal bond. A wider search can still find lower ones. A sputtered or ALD film isn't made so, and its structure may differ.", "known_errors": "Against PySCF's r²SCAN with all electrons in 11 small molecules, the gradients at In, Ga and Zn were on average 10 to 12% too small with the usual potentials, and 2 to 4% with semicore ones, which free the next s and p shells. With either they were about 4% too small at O, and 3% too large at H. In four cells of amorphous InGaZnO₄, semicore potentials raised In's by 10%, Ga's by 9% and Zn's by 4%. No value here is corrected for that. In five defects' cells with the usual potentials, a cutoff of 600 eV or four k-points moved an element's in r²SCAN by under 1% on average. No larger cell was tried, and no second code has repeated a film.", "lab_check": "Against seven measured couplings of Zn, Ga and O in crystalline oxides and hydroxides, r²SCAN's median miss was 20%, which misses our bar of 15%, LAK's 20% and HSE06's 18%. r²SCAN's were 20 to 26% too small at three Ga, 43% at the one Zn, and up to 17% too large at three O. With semicore potentials, which we tried afterwards, its median miss was 18%. We found none at In or H, or in a film.", "series": "Quadrupole couplings: oxygen vacancies in amorphous In–Ga–Zn oxide (In:Ga:Zn = 3:2:1)", "cell": {"name": "cell 7, site 78", "atoms_with_no_defect": "In36 Ga24 Zn12 O102", "side_Å": 13.07, "film's_density_g/cm³": 6.15}, "charge": "0", "metals_about_the_vacant_site_in_the_perfect_film": "InGaZn", "atoms_within_4_Å_of_the_defect_or_described_below,_by_their_numbers_in_this_cell,_xyz_in_Å": "the vacant site: 0.00 0.00 0.00; Zn 67: 1.17 0.05 -0.91; Ga 58: 0.50 -0.73 1.40; In 18: -1.42 -1.47 -1.40; O 86: 0.60 -1.93 -1.67; O 94: -2.21 0.59 -1.62; O 158: 0.60 1.09 -2.53; O 130: -2.05 -2.10 0.45; O 82: -0.89 -0.74 2.75; O 111: 0.90 -2.57 1.28; In 1: -0.81 2.40 -1.84; O 107: -2.65 1.00 1.42; O 104: 2.01 -0.35 2.50; O 139: 2.89 0.91 -1.15; Ga 59: 1.28 -3.13 -0.39; Ga 50: -1.53 1.92 2.46; O 100: 0.53 3.43 -0.38; O 165: 0.34 2.24 2.69; Zn 71: 2.33 2.71 -0.42; In 28: -2.90 -0.99 1.93; Zn 62: 2.24 1.56 2.64; Zn 60: -3.69 0.98 -0.21", "nuclei": [{"nucleus": "¹⁷O of atom 111", "is": "the most changed O within 4 Å", "neighbours_(and_how_many_O_each_metal_has)": "Ga at 1.80 Å (4 O), Ga at 1.89 Å (3 O), Zn at 1.94 Å (4 O)", "from_the_defect_Å": 3.0, "in_the_perfect_film": "Ga at 1.81 Å (4 O), Ga at 1.85 Å (4 O), Zn at 1.96 Å (4 O)", "moved_from_there_Å": 0.05, "in_the_perfect_film_in_r²SCAN": {"C_Q_MHz": 5.55, "η": 0.42}, "C_Q_MHz": {"r²SCAN": 5.2, "LAK": 4.86, "HSE06": 5.34}, "η": {"r²SCAN": 0.33, "LAK": 0.36, "HSE06": 0.34}}, {"nucleus": "⁷¹Ga of atom 58", "is": "a metal with a share of the trapped electrons", "neighbours": "O at 1.89, 1.90 and 1.93 Å; nearest metal Zn at 2.53 Å", "from_the_defect_Å": 1.65, "in_the_perfect_film": "O at 1.82, 1.85, 1.87 and 1.87 Å; nearest metal Ga at 3.18 Å", "moved_from_there_Å": 0.25, "s_electrons_gained_in_r²SCAN": 0.1, "in_the_perfect_film_in_r²SCAN": {"C_Q_MHz": 11.4, "η": 0.92}, "C_Q_MHz": {"r²SCAN": -17.1, "LAK": -18.7, "HSE06": -18.3}, "η": {"r²SCAN": 0.17, "LAK": 0.15, "HSE06": 0.16}}, {"nucleus": "⁶⁷Zn of atom 67", "is": "a metal with a share of the trapped electrons", "neighbours": "O at 1.94, 2.00 and 2.19 Å; nearest metal Ga at 2.53 Å", "from_the_defect_Å": 1.48, "in_the_perfect_film": "O at 1.90, 1.99, 2.00 and 2.05 Å; nearest metal In at 2.99 Å", "moved_from_there_Å": 0.57, "s_electrons_gained_in_r²SCAN": 0.07, "in_the_perfect_film_in_r²SCAN": {"C_Q_MHz": -21.0, "η": 0.28}, "C_Q_MHz": {"r²SCAN": 24.3, "LAK": 25.0, "HSE06": 25.4}, "η": {"r²SCAN": 0.72, "LAK": 0.76, "HSE06": 0.77}}], "other_atoms_within_4_Å": {"columns": "the atom (and its neighbours), its distance from the defect in Å, C_Q in MHz in the perfect film in r²SCAN, the same here in r²SCAN, LAK and HSE06, and η here in r²SCAN", "rows": ["In 18 (5 O) 2.48 -114 201 201 212 0.50", "O 86 (In2GaZn) 2.62 -1.97 -2.40 -2.32 -2.55 0.78", "O 94 (In2GaZn) 2.80 -1.23 1.32 1.25 1.45 0.39", "O 158 (In2Zn) 2.82 -3.75 4.06 3.79 4.24 0.79", "O 130 (In3) 2.97 5.36 5.61 5.22 5.86 0.63", "O 82 (In2Ga) 2.98 4.77 4.84 4.50 5.03 0.46", "In 1 (5 O) 3.13 -344 -400 -398 -425 0.23", "O 107 (InGaZn) 3.17 5.00 4.87 4.44 5.12 0.85", "O 104 (Ga2Zn) 3.22 4.95 4.14 3.88 4.38 0.68", "O 139 (In2Zn2) 3.25 -2.42 -1.78 -1.60 -1.93 0.54", "Ga 59 (4 O) 3.41 -18.8 -20.6 -20.6 -21.5 0.22", "Ga 50 (4 O) 3.48 22.7 -22.8 -22.9 -23.8 0.98", "O 100 (In2Zn2) 3.49 2.34 2.52 2.44 2.58 0.87", "O 165 (In2GaZn) 3.51 -3.11 -2.92 -2.80 -2.97 0.81", "Zn 71 (4 O) 3.60 25.1 24.1 24.6 24.5 0.50", "In 28 (5 O) 3.62 214 196 194 205 0.61", "Zn 62 (4 O) 3.80 18.6 19.0 19.3 19.4 0.28", "Zn 60 (4 O) 3.82 -24.4 -22.9 -23.1 -23.9 0.51"]}, "run_times": ["r²SCAN ground state, with core levels and field gradients, in VASP, 2 runs (173 to 174 atoms): 712 to 1,096 s each on 16 vCPUs (AMD EPYC, Intel Xeon).", "LAK ground state, with core levels and field gradients, in VASP (173 atoms): 1,466 s on 16 vCPUs (AMD EPYC).", "HSE06 ground state, with core levels and field gradients, in VASP (173 atoms): 3,870 s on 16 vCPUs (AMD EPYC)."]}